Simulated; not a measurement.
{"formula": "Sr2BN2F", "space_group": "Pnma", "property": "point defect", "of": {"defect": "Be on B's site"}, "method": {"name": "DD-RSH-CAM supercell at one k-point, with the atoms held where r²SCAN left them after a search in PBEsol, and corrected for its size", "program": "VASP 6.6.1, with our DFT code for the band gap and the permittivities, and pydefect 0.10.1 for the correction", "known_error": "Four deep acceptors' levels were 0.4 to 1.2 eV deeper than measured."}, "notes": ["Charges from +1 to −1 were calculated, in a supercell of 72 atoms whose images lie 9.9 Å apart. There, at one mean-value k-point, away from Γ, VASP relaxed nine defect structures with PBEsol, and then, with r²SCAN, the best at each charge that the defect held. A relaxation stops, often at its first step in the second functional, once it is predicted to gain under 4 meV more in the first or 8 meV in the second, and that gain is counted. One that runs out of steps may have up to 50 meV left. The size correction (after Kumagai and Oba) uses a static permittivity of 9.4 to 10.4 by axis.", "Only the nearest neighbours are listed, so longer bonds may be left out.", "In our tests on seven alkali halides, DD-RSH-CAM's gap was within 0.45 eV of the measured one in five, and 0.8 and 1.3 eV too wide in the two fluorides. So this gap may be too wide, and levels may lie nearer one edge or both than is given.", "The remaining notes are on the crystal's structure and ground state.", "The gap in r²SCAN is typically 20 to 30% too narrow, by our tests."], "caution": "Some of these results are doubtful; see the notes after them.", "values": {"host_band_gap_eV": 5.01, "stable_charges": [0, -1], "transition_levels": [{"charges": "0/-1", "above_valence_band_eV": 1.95, "below_conduction_band_eV": 3.05}]}, "structure": {"cell": {"a": 9.865, "b": 3.908, "c": 10.197}, "sites": [["Sr", "4c", 0.0262, 0.25, 0.1616], ["Sr", "4c", 0.1767, 0.25, 0.5201], ["B", "4c", 0.2289, 0.25, 0.8276], ["N", "4c", 0.1472, 0.25, 0.9337], ["N", "4c", 0.3173, 0.25, 0.7293], ["F", "4c", 0.4538, 0.25, 0.1005]], "relaxed_in": "r²SCAN", "starting_structure": "a measured one from the Crystallography Open Database"}, "ground_state": {"method": "r²SCAN", "program": "our DFT code", "energy_above_hull_meV_per_atom": 0, "magnetic_order": "none"}, "notes_on_the_results": {"notes": ["VASP then ran DD-RSH-CAM on two of the defect's structures and on the perfect cell, with the atoms held. Those are the states that were stable in r²SCAN or might become so, and the hybrid hasn't tested any other charge. The valence-band top is the perfect cell's highest level, moved by r²SCAN's step from its k-point to the true top, and the gap of 5.0 eV is DD-RSH-CAM's by our DFT code. DD-RSH-CAM's share of exact exchange falls from 100% at short range to 30% at long range, which is the inverse of the crystal's electronic permittivity, and is half way between at 0.4 Å.", "As the Fermi level rises through the gap, the defect's charge goes from 0 to −1. (0/−1) lies 1.95 eV above the valence-band top and 3.05 eV below the conduction-band bottom. No positive state was found to be stable in the gap.", "Counting from the valence-band top, the study from r²SCAN's energies, in HSE06's gap of 3.7 eV, has (0/−1) at 1.03 eV. That puts (0/−1) 2.71 eV below HSE06's conduction-band bottom.", "At a charge of −1, it has 2 N at 1.48 to 1.52 Å, where B had 2 N at 1.34 Å. At a charge of 0, with one unpaired electron and 66% of the atoms' spin on one N, it has 2 N at 1.49 Å, where B had 2 N at 1.34 Å.", "At a charge of 0, DD-RSH-CAM leaves a force of 1.0 eV/Å, net of any in the perfect cell, on an atom, so that state might gain up to some tenths of an eV by relaxing."]}, "run_times": {"this_property": ["Our DFT code, r²SCAN DFPT permittivity and Born charges with their ground state (24 atoms, 24 k-points, further k-points of its own for the field's response): 21 s on 16 vCPUs (AMD EPYC).", "Our DFT code, RPA@r²SCAN dielectric matrix at one q-point with its ground state (24 atoms, 2 k-points, 1,640 empty bands, 150 eV screening cutoff): 60 s on 16 vCPUs (AMD EPYC).", "Our DFT code, DD-RSH-CAM single point (24 atoms, 12 k-points): 61 s on 16 vCPUs (AMD EPYC).", "Our DFT code, r²SCAN single point (24 atoms, 24 k-points): 14 s on 4 vCPUs (AMD EPYC).", "Our DFT code, HSE06 single point (24 atoms, 12 k-points): 58 s on 16 vCPUs (AMD EPYC).", "Our DFT code, r²SCAN single point with band energies (24 atoms, 48 k-points, bands at 4 k-points): 24 s on 4 vCPUs (AMD EPYC).", "Our DFT code, r²SCAN DFPT Γ-point phonons, permittivity and Born charges with their ground state (24 atoms, 24 k-points, further k-points of its own for the field's response): 51 s on 16 vCPUs (AMD EPYC).", "pydefect, finite-size charge corrections, 10 runs: 2 to 3 s each on 4 vCPUs (AMD EPYC), summing to 25 s.", "Its runs, timed or not, include those on the perfect crystal, and the semilocal search for the defect's structures."]}}